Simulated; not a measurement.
{"formula": "NiPS", "space_group": "Pbcn", "property": "electric field gradients and quadrupole couplings", "method": {"name": "r²SCAN+rVV10", "program": "our DFT code", "known_error": "In our tests on 74 crystals, 83 quadrupole couplings of various elements lay typically 10% from the measured ones, and within 25% four times in five, though small ones can be far off."}, "notes": ["The gradients are for atoms at rest. Vzz is the tensor's principal value of largest size. A coupling is the size of eQVzz/h, for the isotope's tabulated quadrupole moment Q (Stone, IAEA, INDC(NDS)-0833, 2021).", "The gradient at Ni is less sure than the known error says. In our repeats of gradients over 0.3 × 10²¹ V/m² that passed our other checks, our DFT code's and VASP's sizes differed by over a quarter at 17 of 48 sites of Ni and 12 of 44 of Ir, against 4% of all others."], "caution": "Some of these results are doubtful; see the notes after them.", "structure": {"cell": {"a": 12.76, "b": 5.399, "c": 5.436}, "sites": [["Ni", "8d", 0.1179, 0.2499, 0.1482], ["P", "8d", 0.0859, 0.1214, 0.7786], ["S", "8d", 0.1528, 0.375, 0.5215]], "relaxed_in": "r²SCAN+rVV10", "starting_structure": "a guess, made by putting other elements into another crystal's structure, and relaxing or resizing it with learned potentials"}, "values": {"sites": {"Ni": {"Vzz_1e21_V_per_m2": -10.7, "asymmetry": 0.02, "isotope": "61Ni", "quadrupole_coupling_size_MHz": 41.9, "highest_NQR_line_MHz": 20.9}, "P": {"Vzz_1e21_V_per_m2": -8.17, "asymmetry": 0.94}, "S": {"Vzz_1e21_V_per_m2": 12.6, "asymmetry": 0.72, "Vzz_axis": "towards a neighbouring P", "isotope": "33S", "quadrupole_coupling_size_MHz": 21.2, "highest_NQR_line_MHz": 11.5}}}, "ground_state": {"method": "r²SCAN+rVV10", "program": "our DFT code", "energy_above_hull_meV_per_atom": 3, "magnetic_order": "none"}, "notes_on_the_results": {"notes": ["By Löwdin's projections, S's p orbital along the axis of Vzz holds 1.24 electrons, and the two across it 1.65 each on average. These counts move charge from anions to cations, so they compare only between sites with like neighbours, and to about 0.03 electron. In our tests such counts followed large changes of a gradient, but not always those of about 10%.", "Where the asymmetry is near 1, Vzz's sign and axis say little.", "The remaining notes are on the crystal's structure and ground state.", "At its size, the gap in r²SCAN+rVV10 is typically 20 to 40% too narrow, by our tests, and can be under half the real one."]}, "run_times": {"this_property": ["Our DFT code, r²SCAN+rVV10 single point with electric field gradients (24 atoms, 100 k-points): 15 s on 16 vCPUs (AMD EPYC).", "Our DFT code, r²SCAN+rVV10 single point (24 atoms, 100 k-points): 18 s on 16 vCPUs (AMD EPYC).", "Together these used 8.8 vCPU-minutes."]}}